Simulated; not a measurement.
{"formula": "Ti2ZnIn", "space_group": "P4/mmm", "property": "magnetic moments under pressure", "method": {"name": "r²SCAN, from cells of slightly less and more volume with the shape and atoms relaxed, at 0 K", "program": "dft", "known_error": "In our tests of r²SCAN on three strongly magnetic metals, the net moment's fall with pressure was within 12% of the measured one in two of them, but three times too small in YFe₂, and in 29 crystals whose d ln m/d ln V was 1 or more, another meta-GGA found no magnetic order in half, and typically differed by a factor of two in the rest."}, "notes": ["The remaining notes are on the crystal's structure and ground state.", "r²SCAN can give a metal moments that are too large, or that the real one lacks, and can choose the wrong order."], "values": {"log_moment_slope_with_log_volume": 0.74, "hydrostatic_bulk_modulus_GPa": 105}, "structure": {"cell": {"a": 4.032, "c": 4.271}, "sites": [["Ti", "2e", 0, 0.5, 0.5], ["Zn", "1a", 0, 0, 0], ["In", "1c", 0.5, 0.5, 0]], "relaxed_in": "r²SCAN", "starting_structure": "a calculated one from the Alexandria database"}, "ground_state": {"method": "r²SCAN", "program": "dft", "energy_above_hull_meV_per_atom": 0, "magnetic_order": "antiferromagnetic"}, "notes_on_the_results": {"notes": ["With 2% less and more volume (steps of 0.02 in ln V), and the shape and atoms relaxed, in the same magnetic order, the pressure changes by +2.19 and −2.01 GPa, which is a bulk modulus of 105 GPa. Each 1% of volume changes a by 0.34% and c by 0.32%.", "The integral of the spin density's size, which is 0.64 μB per atom, changes by −1.47% when squeezed and by +1.51% when stretched, so d ln m/d ln V is 0.74."]}, "run_times": {"this_property": ["r²SCAN relaxation in a fixed cell, 5 runs (8 atoms, 576 k-points, spin-polarised, 1 step): 6 to 13 s each on 16 vCPUs (AMD EPYC), summing to 55 s."]}}